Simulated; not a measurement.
{"formula": "Li2Fe2Mo3O12", "space_group": "Pbcn", "property": "altermagnetism and spin splitting", "method": {"name": "r²SCAN+U (U = 2.5 eV on Fe and 2.7 eV on Mo)", "program": "dft", "known_error": "Its classing of a given order agreed with a second analysis for all 137 antiferromagnets in our tests, and r²SCAN overstated the largest splitting by 40% in the one metal that we set against photoemission (Yang et al., arXiv:2405.12575)."}, "notes": ["These values belong to the calculated collinear order, which may well not be the real one, and another order would have others.", "In the calculated order, spins are opposed in all of the Fe–Fe pairs at 5.11 Å and in none at 5.70 Å. The real crystal's pattern can be another.", "The splittings leave out spin–orbit coupling, and are between each band and the same band of the other spin at its k-point. A mean splitting is over a mesh of 251 k-points that is skewed to keep off the planes where symmetry allows no splitting. Bands are paired in order of energy, which understates a splitting where they cross.", "The remaining notes are on the crystal's structure and ground state.", "In our tests on oxides, the gap in r²SCAN with a U missed measured ones by 0.5 eV on average, and was about as often too wide as too narrow.", "r²SCAN+U can choose the wrong magnetic order, or give one to a crystal that really has none."], "caution": "Some of these results are doubtful; see the notes after them.", "structure": {"cell": {"a": 12.906, "b": 9.512, "c": 9.356}, "sites": [["Li", "8d", 0.1894, 0.2235, 0.2359], ["Fe", "8d", 0.1239, 0.253, 0.5373], ["Mo", "4c", 0, 0.4645, 0.25], ["Mo", "8d", 0.1428, 0.0947, 0.8997], ["O", "8d", 0.0133, 0.1363, 0.9295], ["O", "8d", 0.0639, 0.429, 0.6246], ["O", "8d", 0.0935, 0.3541, 0.3327], ["O", "8d", 0.164, 0.0914, 0.3949], ["O", "8d", 0.1811, 0.1699, 0.735], ["O", "8d", 0.2172, 0.1696, 0.04]], "relaxed_in": "r²SCAN+U (U = 2.5 eV on Fe and 2.7 eV on Mo)", "starting_structure": "a measured one from the Crystallography Open Database"}, "values": {"is_altermagnet": true, "largest_spin_moment_within_a_sphere_μB": 3.42, "wave_type": "d", "mean_splitting_in_the_top_1_eV_of_filled_states_eV": 0.0, "mean_splitting_in_the_bottom_1_eV_of_empty_states_eV": 0.008, "largest_splitting_in_those_filled_states_eV": 0.003, "is_clearly_below_other_sorts_of_order": false, "best_other_order_less_best_altermagnet_meV_per_magnetic_atom": 0.1}, "ground_state": {"method": "r²SCAN+U", "program": "dft", "energy_above_hull_meV_per_atom": 24, "magnetic_order": "antiferromagnetic"}, "notes_on_the_results": {"notes": ["It is an altermagnet, of d-wave type. No translation or inversion takes one spin's atoms to the other's, but a twofold rotation does. So the two spins' bands are split, with a sign that changes across two surfaces through Γ. Of the orders that were searched, the best that isn't an altermagnet lies within 0.5 meV per Fe of it, which is too close to rank. That compares the best order of each sort on the structure and k-points of the search's rougher runs, and so leaves out what each gains by relaxing. An order that alternates from cell to cell is no altermagnet. For each of the 7 distinct ways to double the cell, the one that is most like this order was also run, with no atom moved from this order's own relaxed structure. The lowest of those, which alternates across the (010) planes, lies within 0.5 meV per Fe of it, which is too close to rank. The energy that is given for the best other order counts the lowest of the doubled cells too."]}, "run_times": {"this_property": ["r²SCAN+U single point with band energies (76 atoms, 36 k-points, bands at 125 k-points, spin-polarised): 3.4 min on 16 vCPUs (AMD EPYC).", "r²SCAN+U single point, 8 runs (spin-polarised): from 52 s (76 atoms, 32 k-points) to 16 min (152 atoms, 16 k-points) on 16 vCPUs, summing to 51 min.", "Together these used 14 vCPU-hours."]}}